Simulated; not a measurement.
{"formula": "PdIn8Sn2", "space_group": "C2/m", "property": "orbital make-up of the electronic states", "method": {"name": "r²SCAN, with Löwdin's projections of the states", "program": "our DFT code", "known_error": "In our tests on 61 crystals, our DFT code and VASP agreed within 0.05 eV on a centre and 1 point on a share nine times in ten, but another choice of orbitals often changes a share by 10 to 60% of itself, and typically moves a centre by 0.1 eV, or by 0.3 for an early metal's d and 0.7 for a metal's p."}, "notes": ["Our DFT code projects the states on free atoms' orbitals, made orthogonal by Löwdin's method, and our own script averages over energy, so counts and shares are approximate.", "A shell's centre is the mean energy of the middle 80% of its filled states, over all its element's atoms, and its marks are the means around their 10% and 90% points. Its count includes its share of the bonds, so a formally empty shell has one too.", "Energies are from the Fermi level, and states are counted down to −12 eV, or −17 for In 5s, In 5p, Sn 5s and Sn 5p. A shell may have gaps between its marks, so its centre is a mean and needn't be a level. Weight in a distant band can pull a mark far out, and the centre too.", "Densities of states are of both spins, and are converged to about 5%, except beside narrow peaks and in dips. Those at the Fermi level are averaged over about 0.1 eV, so beside a steep edge they take in its tail.", "The rest of the states lies in shells that aren't named, such as most elements' outer s, or in no orbital, as between the atoms. Most metals' empty p shells aren't projected on, so their neighbours' counts and shares take in part of that weight.", "These states are calculated without spin–orbit coupling, which would split In 5p and Sn 5p.", "The remaining notes are on the crystal's structure and ground state.", "r²SCAN puts grey tin, the reference for Sn, about 0.1 eV per atom too far below white tin, the metal (against the real difference in Mehl et al., arXiv:2010.07168). So a metal's formation energy can be about 0.1 eV too high for each Sn atom, as our fit to measured intermetallics also finds, with a wide scatter. That changes its energy above the hull only where elemental Sn is a competing phase."], "caution": "The crystal's structure or ground state is in some doubt; see the notes after the results.", "values": {"filled_shells": {"Pd 4d": {"electrons_per_atom": 9.3, "centre_eV": -3.47, "lower_mark_eV": -4.8, "upper_mark_eV": -2.2}, "In 5s": {"electrons_per_atom": 1.3, "centre_eV": -4.94, "lower_mark_eV": -8.5, "upper_mark_eV": -1.1}, "In 5p": {"electrons_per_atom": 1.7, "centre_eV": -3.53, "lower_mark_eV": -8.2, "upper_mark_eV": -0.6}, "Sn 5s": {"electrons_per_atom": 1.4, "centre_eV": -6.92, "lower_mark_eV": -9.6, "upper_mark_eV": -2.2}, "Sn 5p": {"electrons_per_atom": 2.5, "centre_eV": -3.05, "lower_mark_eV": -7.0, "upper_mark_eV": -0.6}}, "states_at_the_fermi_level_per_eV_per_atom": 0.39, "mean_states_per_eV_per_atom_in_ranges_from_the_fermi_level": {"−1.5 to 0 eV": 0.43, "−0.3 to 0 eV": 0.39, "0 to 0.3 eV": 0.4, "0 to 1.5 eV": 0.45}, "shares_at_the_fermi_level_percent": {"In 5p": 52, "In 5s": 22, "Sn 5p": 14, "Pd 4d": 5, "Sn 5s": 3, "the rest": 3}, "states_at_the_fermi_level_per_eV_per_atom_of_its_element": {"Pd 4d": 0.2, "In 5s": 0.12, "In 5p": 0.28, "Sn 5s": 0.075, "Sn 5p": 0.31}}, "structure": {"cell": {"a": 20.234, "b": 4.353, "c": 6.559, "beta": 98.79}, "sites": [["Pd", "2a", 0, 0, 0], ["In", "4i", 0.1361, 0, 0.9586], ["In", "4i", 0.0856, 0, 0.3808], ["In", "4i", 0.2795, 0, 0.7794], ["In", "4i", 0.5246, 0, 0.7534], ["Sn", "4i", 0.3322, 0, 0.3609]], "relaxed_in": "r²SCAN", "starting_structure": "a calculated one from the Alexandria database"}, "ground_state": {"method": "r²SCAN", "program": "our DFT code", "energy_above_hull_meV_per_atom": 64, "magnetic_order": "none"}, "notes_on_the_results": {"notes": ["Within 1.5 eV of the Fermi level the density of states, per eV and atom and averaged over about 0.1 eV, is highest (0.49) at +1.20 eV. Within 1.5 eV of the Fermi level it is lowest (0.39) at −0.35 eV.", "The remaining notes are on the crystal's structure and ground state.", "The crystal's relaxation moved far from the starting structure."]}, "run_times": {"this_property": ["Our DFT code, r²SCAN single point with density of states (11 atoms, 384 k-points, 2,560-point k-mesh for the density of states): 98 s on 16 vCPUs (AMD EPYC)."]}}